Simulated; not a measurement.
{"formula": "La6Si2AsTe3", "space_group": "C2/m", "property": "optical response and colour of a metal", "method": {"name": "r²SCAN+rVV10", "program": "dft", "known_error": "In our tests on 21 metals, its reflectance near 633 nm missed the measured one by 4 percentage points in the median, but by 19 to 28 in copper, TiN and AuAl₂, and in an earlier test by 38 in VN."}, "notes": ["The spectrum is that of independent particles, without local fields or spin–orbit coupling. The free electrons' damping isn't calculated, but taken as 0.1 eV. The transitions between bands are smeared by 0.1 eV, and their lifetimes, which would smooth peaks and dips, are left out.", "A reflectance is a flat surface's at normal incidence, and the colour is that of its mirror reflection in daylight. They and ε are means over polarisations. The film is free-standing and has that mean ε, and the sunlight is AM1.5G. The sphere is far smaller than the wavelength, and a value for a range is a mean over photon energy. The dip is the lowest clear local minimum from 390 to 750 nm, and its place is only rough.", "r²SCAN+rVV10 misplaces the f levels of La, so the transitions from or to them are unreliable.", "The lowest plasmon is taken as the first energy at which ε₁ rises through zero with an ε₂ under 2, or under 5 if that zero is sharp. The strongest peak of energy loss can lie far higher. Over 8 eV ε₁ often grazes zero, so the plasmon can be many eV wide, and another zero could have counted. Its energy hasn't been tested against measurement."], "values": {"unscreened_plasma_energy_of_free_electrons_eV": 2.65, "least_unscreened_plasma_energy_over_polarisations_eV": 2.48, "polarisation_of_plasmon_and_onset": "in the direction in which the crystal conducts best", "lowest_plasmon_eV": 13.84, "interband_onset_eV": 0.63, "reflectance_percent": {"450 nm": 34, "550 nm": 32, "633 nm": 28, "650 nm": 28}, "permittivity_at_633_nm": {"ε1": 6.9, "ε2": 5.9}, "dip_in_reflectance": {"wavelength_nm": 630, "reflectance_percent": 28}, "interband_ε2": {"0.5 eV": 0.37, "0.75 eV": 1.2, "1 eV": 6.4, "1.25 eV": 9.1, "1.5 eV": 8.8, "2 eV": 5.8, "3 eV": 9.1, "5 eV": 9.0}, "colour_CIELAB": {"L*": 63, "a*": -3, "b*": -4, "C*": 5}, "sunlight_absorbed_by_an_opaque_piece_percent": 66, "daylight_through_a_10_nm_film_percent": 48, "width_of_hyperbolic_range_eV": 0.0, "absorption_of_a_small_sphere_in_water_um2_per_um3": {"400 to 700 nm": 12, "700 to 1350 nm": 6.2}, "mean_interband_ε2_from_800_to_2500_nm": 5.4}, "structure": {"cell": {"a": 19.69, "b": 4.458, "c": 9.059, "beta": 104.5}, "sites": [["La", "4i", 0.1622, 0, 0.0996], ["La", "4i", 0.1725, 0, 0.5689], ["La", "4i", 0.4928, 0, 0.7622], ["Si", "4i", 0.3343, 0, 0.6686], ["As", "2a", 0, 0, 0], ["Te", "2c", 0, 0, 0.5], ["Te", "4i", 0.3345, 0, 0.1664]], "relaxed_in": "r²SCAN+rVV10", "starting_structure": "a guess, made by putting other elements into a known structure and scaling its cell"}, "ground_state": {"method": "r²SCAN+rVV10", "program": "dft", "energy_above_hull_meV_per_atom": 4, "magnetic_order": "none"}, "notes_on_the_results": {"notes": ["The free electrons' plasma energy is 2.65 eV (2.8 along b, 2.7 at 45° from c and 2.5 at 31° from a). The plasmon is given for light polarised in the direction in which the crystal conducts best. That polarisation's ε₁ first rises through zero at 0.68 eV, but with an ε₂ of 3.9 that is too damped to count as a plasmon. With such a loss a zero counts only if its width is under a fifth of its energy, and this one's width is 0.14 eV, which depends on the assumed damping. The lowest zero that is sharp, or has little loss, is the plasmon at 13.84 eV.", "Up to 8 eV, the mean ε₂ of the transitions between bands has local peaks of 9.0 at 1.3 eV, 9.2 at 2.9 eV and 9.9 at 4.2 eV. For light polarised in the direction in which the crystal conducts best, the ε₂ of the transitions between bands first reaches 1 at 0.63 eV. A clear window, in which it stays under 1 just above the plasmon, is looked for only where the plasmon lies under 5 eV.", "At 633 nm, depending on the polarisation, the reflectance runs from 25 to 32%, a contrast of 7 points.", "Between 0.5 and 5 eV, a small sphere of it in water absorbs with its most prominent peak at 0.63 eV, where its cross-section for each volume is 19 μm² per μm³ and ε is −3.9 + 3.2i for the polarisation that absorbs most. By 5 eV that cross-section has risen further, to 45. The sphere's plasmon needs ε₁ near −3.5 and a small ε₂.", "From 5.22 eV to 5.82 eV, ε₁ is negative for one polarisation and positive for another. But to count as hyperbolic it has to be larger in size than ε₂ in both, and no such range is 0.05 eV wide. Within that stretch it comes nearest at 5.70 eV, where ε is −0.53 + 7.3i at 36° from c and 0.59 + 8.2i at 50° from a."]}, "run_times": {"this_property": ["r²SCAN+rVV10 single point with independent-particle optics (12 atoms, 160 k-points, 80-point k-mesh for the optics, 245 bands, k·p interpolation between the k-points): 84 s on 16 vCPUs (AMD EPYC)."]}}